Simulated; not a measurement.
{"formula": "LiZnPO4·H2O", "space_group": "Pna2_1", "property": "orbital make-up of the electronic states", "method": {"name": "r²SCAN, with Löwdin's projections of the states", "program": "our DFT code", "known_error": "In our tests on 61 crystals, our DFT code and VASP agreed within 0.05 eV on a centre and 1 point on a share nine times in ten, but another choice of orbitals often changes a share by 10 to 60% of itself, and typically moves a centre by 0.1 eV, or by 0.3 for an early metal's d and 0.7 for a metal's p."}, "notes": ["Our DFT code projects the states on free atoms' orbitals, made orthogonal by Löwdin's method, and our own script averages over energy, so counts and shares are approximate.", "A shell's centre is the mean energy of the middle 80% of its filled states, over all its element's atoms, and its marks are the means around their 10% and 90% points. Its count includes its share of the bonds, so a formally empty shell has one too.", "What a shell has below the lowest energy that is counted, as in the 2s bands of N, O and F, is left out, so its count can be short.", "In our tests against measurement (in arXiv:1505.05245 and arXiv:2007.11150), r²SCAN put the d states of Zn and Cd 1.6 to 3.2 eV too high.", "Energies are from the valence-band top, and states are counted down to −12 eV, or −17 for Zn 3d. A shell may have gaps between its marks, so its centre is a mean and needn't be a level. Weight in a distant band can pull a mark far out, and the centre too.", "The shares of the highest filled and the lowest empty state are means over any states that are degenerate with them. Those within 0.3 eV can differ, since a flatter band nearby can outweigh that state.", "The remaining notes are on the crystal's structure and ground state.", "The gap in r²SCAN is typically 20 to 30% too narrow, by our tests."], "caution": "Some of these results are doubtful; see the notes after them.", "structure": {"cell": {"a": 10.789, "b": 7.946, "c": 4.978}, "sites": [["Li", "4a", 0.1906, 0.1881, 0], ["Zn", "4a", 0.1237, 0.3786, 0.4998], ["H", "4a", -0.0168, 1.0039, 0.6118], ["H", "4a", 0.025, 0.8228, 0.5804], ["P", "4a", 0.1636, 0.5942, 0.9964], ["O", "4a", 0.0221, 0.0904, 0.9874], ["O", "4a", 0.0436, 0.6866, 0.9199], ["O", "4a", 0.1613, 0.4142, 0.8773], ["O", "4a", 0.1788, 0.5794, 0.3039], ["O", "4a", 0.2263, 0.1917, 0.3777]], "relaxed_in": "r²SCAN", "starting_structure": "a calculated one from the Materials Project"}, "values": {"filled_shells": {"Zn 3d": {"electrons_per_atom": 9.9, "centre_eV": -3.84, "lower_mark_eV": -5.5, "upper_mark_eV": -1.7}, "H 1s": {"electrons_per_atom": 0.3, "centre_eV": -6.47, "lower_mark_eV": -6.9, "upper_mark_eV": -3.9}, "P 3p": {"electrons_per_atom": 1.0, "centre_eV": -4.97, "lower_mark_eV": -6.1, "upper_mark_eV": -2.3}, "O 2p": {"electrons_per_atom": 5.1, "centre_eV": -2.9, "lower_mark_eV": -6.5, "upper_mark_eV": -0.4}}, "shares_within_0.3_eV_of_the_valence_band_top_percent": {"O 2p": 90, "Zn 3d": 8, "the rest": 1}, "shares_within_0.3_eV_of_the_conduction_band_bottom_percent": {"H 1s": 6, "O 2p": 5, "the rest": 88}, "shares_of_the_highest_filled_state_percent": {"O 2p": 89, "Zn 3d": 9, "the rest": 1}, "shares_of_the_lowest_empty_state_percent": {"H 1s": 7, "O 2p": 4, "the rest": 90}}, "ground_state": {"method": "r²SCAN", "program": "our DFT code", "energy_above_hull_meV_per_atom": 11, "magnetic_order": "none"}, "notes_on_the_results": {"notes": ["The rest of the states lies in shells that aren't named, such as most elements' outer s, or in no orbital, as between the atoms. At the conduction-band bottom it is so large that the named shells are a poor description. Most metals' empty p shells aren't projected on, so their neighbours' counts and shares take in part of that weight.", "The remaining notes are on the crystal's structure and ground state.", "Another structure of this formula, a measured one (COD 7028168) in space group Pca2_1, lies 5 meV per atom below the crystal."]}, "run_times": {"this_property": ["Our DFT code, r²SCAN single point with density of states (40 atoms, 60 k-points, 462-point k-mesh for the density of states): 85 s on 16 vCPUs (AMD EPYC)."]}}